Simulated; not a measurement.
{"formula": "IrO(PO4)", "space_group": "C2/c", "property": "magnetic ground state among collinear orders", "method": {"name": "r²SCAN", "program": "The DFT code, and the DFT code for spin–orbit coupling, in r²SCAN's locally collinear form", "known_error": "On oxides and halides that come out as metals without a U in our tests, it told rightly whether a magnet has a net moment or is an antiferromagnet in 25 of 44, and gave moments to 32 of 38 that have no magnetic order. Its competing phases and elements may have used one too. Put on one zero, their energies agreed within 0.13 meV per atom in nine of ten, but about one magnetic run in fifty ended in another state."}, "notes": ["The moments are spins alone, and a site's is that within a sphere whose radius is about 0.4 of its atom's shortest bond. That holds only a third to three quarters of a 4d or 5d ion's spin.", "A label such as O1 counts that element's sites, in the structure's order.", "The values with spin–orbit coupling rest on a further run, with no atom moved and the spins started along c. All the others leave it out.", "Without a U, r²SCAN can turn an insulating oxide or halide with moments into a metal.", "The magnetic orders were compared without spin–orbit coupling, which is strong on Ir, and can change which is lowest.", "r²SCAN can give a metal moments that are too large, or that the real one lacks, and can choose the wrong order."], "caution": "Some of these results are doubtful; see the notes after them.", "structure": {"cell": {"a": 6.583, "b": 8.065, "c": 7.004, "beta": 115.72}, "sites": [["Ir", "4a", 0, 0, 0], ["P", "4e", 0, 0.3251, 0.25], ["O", "4e", 0, 0.9208, 0.25], ["O", "8f", 0.1084, 0.2187, 0.1364], ["O", "8f", 0.1818, 0.437, 0.4115]], "relaxed_in": "r²SCAN", "starting_structure": "a calculated one from the Alexandria database"}, "values": {"magnetic_order": "ferromagnetic", "kind_of_order_is_decided_in_this_method": true, "net_moment_μB_per_formula_unit": 1.13, "magnetisation_T": 0.16, "site_moments_μB": {"Ir": 0.42, "O1": 0.22, "O2": 0.04, "O3": 0.05}, "spin_polarisation_at_fermi_level_percent": -49, "with_spin_orbit": {"sizes_of_spin_moments_μB": {"Ir": 0.38, "O": {"from": 0.04, "to": 0.21}}, "net_spin_moment_μB_per_formula_unit": 0.99}, "without_it_on_the_same_k_points": {"sizes_of_spin_moments_μB": {"Ir": 0.42, "O": {"from": 0.04, "to": 0.22}}, "net_spin_moment_μB_per_formula_unit": 1.13}, "list_of_orders": [{"order": "parallel spins", "energy_meV_per_magnetic_atom": 0}, {"order": "spins opposed in none of the Ir–Ir pairs at 3.50 Å and half at 5.21 Å", "energy_meV_per_magnetic_atom": 14.6}, {"order": "spins opposed in none of the Ir–Ir pairs at 3.50 Å and 3/4 at 5.21 Å", "energy_meV_per_magnetic_atom": 15.5}, {"order": "spins opposed in none of the Ir–Ir pairs at 3.50 Å and all at 5.21 Å", "energy_meV_per_magnetic_atom": 16.6}, {"order": "spins opposed in all of the Ir–Ir pairs at 3.50 Å and none at 5.21 Å", "energy_meV_per_magnetic_atom": 32}]}, "ground_state": {"method": "r²SCAN", "program": "The DFT code, and the DFT code for spin–orbit coupling, in r²SCAN's locally collinear form", "energy_above_hull_meV_per_atom": 7}, "notes_on_the_results": {"notes": ["By their coarse meshes of k-points, the list's energies can be several meV off.", "The polarisation is averaged over about 0.1 eV, and is negative since it favours the minority spin.", "This is the lowest state found from 11 collinear starts. The list's distances and energies, per Ir, are from rougher runs with fewer k-points, on the structure relaxed from parallel spins. The list leaves out further states, from +32 up.", "By the formula's charges, its Ir has four 5d electrons, and in an octahedron spin–orbit coupling usually leaves such an ion with no moment (J = 0). So the real crystal may well have no moments on Ir, and no order of them. In our tests K₂OsBr₆ and Ba₂YIrO₆ kept their moments even with the coupling, though both are really non-magnetic (Warzanowski et al., doi:10.1103/PhysRevB.108.125120, 2023; and Hammerath et al., arXiv:1707.06027, 2017).", "With the coupling, single spins ended up to 53° from their starting order and axis, so its changes include that.", "With spin–orbit coupling, Ir's spin density can point many ways within each atom, and r²SCAN has no unique form for that. The run with it takes the locally collinear form, which follows the spin's direction at each point. The gap and Ir's spin can depend strongly on that choice, and on the code. The projected form, which is the DFT code's default and takes only the spin along one axis, tends to give narrower gaps, and the multicollinear form wider ones. None is known to be the most accurate.", "The integral of the spin density's size, whatever its direction, is 1.05 μB per formula unit with the coupling and 1.16 without it."]}}